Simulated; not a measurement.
{"formula": "SnSe", "space_group": "Pnma", "property": "point defect", "of": {"defect": "Sn vacancy"}, "method": {"name": "HSE06 supercell at one k-point, with the atoms held where r²SCAN+rVV10 left them after a search in PBEsol, and corrected for its size", "program": "VASP 6.6.1, with our DFT code for the band gap and the permittivities, and pydefect 0.10.1 for the correction"}, "notes": ["Charges from +2 to −2 were calculated, in a supercell of 48 atoms whose images lie 10.0 Å apart. There, at one mean-value k-point, away from Γ, VASP relaxed 26 defect structures with PBEsol, and then, with r²SCAN+rVV10, the best at each charge that the defect held. A relaxation stops, often at its first step in the second functional, once it is predicted to gain under 4 meV more in the first or 8 meV in the second, and that gain is counted. One that runs out of steps may have up to 50 meV left. The size correction (after Kumagai and Oba) uses a static permittivity of 26 to 37 by axis.", "Only the nearest neighbours are listed, so longer bonds may be left out."], "caution": "Some of these results are doubtful; see the notes after them.", "structure": {"cell": {"a": 11.528, "b": 4.121, "c": 4.577}, "sites": [["Sn", "4c", 0.1179, 0.25, 0.1162], ["Se", "4c", 0.3536, 0.25, 0.0145]], "relaxed_in": "r²SCAN+rVV10", "starting_structure": "a calculated one from the Open Quantum Materials Database"}, "values": {"host_band_gap_eV": 1.04, "stable_charges": [2, 0, -2], "further_charges_may_be_stable": true, "transition_levels": [{"charges": "+2/0", "above_valence_band_eV": 0.09, "below_conduction_band_eV": 0.95}, {"charges": "0/-2", "above_valence_band_eV": 0.12, "below_conduction_band_eV": 0.93}]}, "ground_state": {"method": "r²SCAN+rVV10", "program": "our DFT code", "energy_above_hull_meV_per_atom": 0, "magnetic_order": "none"}, "notes_on_the_results": {"notes": ["VASP then ran HSE06 on three of the defect's structures and on the perfect cell, with the atoms held. Those are the states that were stable in r²SCAN or might become so, and the hybrid hasn't tested any other charge. The valence-band top is the perfect cell's highest level, moved by r²SCAN's step from its k-point to the true top, and the gap of 1.0 eV is HSE06's by our DFT code. These values leave out spin–orbit coupling, which narrows the ground state's gap by 0.03 eV.", "As the Fermi level rises through the gap, the defect's charge goes from +2 to 0, then −2. (+2/0) lies 0.09 eV above the valence-band top and 0.95 eV below the conduction-band bottom. It takes more than one electron at once, and there the charge +1 lies at most 0.09 eV higher (which is what a free hole adds to the charge of 0), so the size of any negative U isn't known. (0/−2) lies 0.12 eV above the valence-band top and 0.93 eV below the conduction-band bottom. It takes more than one electron at once, but there the charge −1 lies 0.09 eV higher by a hydrogen-like estimate, so near that a negative U isn't shown.", "Counting from the valence-band top, the study from r²SCAN+rVV10's energies, in the same gap, has (0/−2) at 0.06 eV.", "At a charge of −2, its 3 nearest Se (at first 2.77 Å away) move about 0.05 Å outwards. At a charge of 0, its 3 nearest Se (at first 2.77 Å away) move by up to 0.2 Å outwards and 0.7 Å inwards, and two Se have formed a bond of 2.59 Å. At a charge of +2, one Se atom nearby moves 2.5 Å, into the empty site, and then has 2 Se at 2.40 Å.", "At a charge of 0 or above, the vacancy's holes can bond the anions around it in many ways. So further starting structures brought those anions together, or moved one towards the empty site. The most promising new structures, if any, were also relaxed in r²SCAN+rVV10, and count where it finds them clearly lower. A still lower one isn't ruled out. That near the valence-band top, and at so high a charge, (+2/0) may not lie in the gap at all, given the error of the correction for the cell's size.", "The remaining notes are on the crystal's structure and ground state.", "The crystal's relaxation began in space group Pmc2_1 with 8 atoms in the primitive cell, and ended within 0.03 Å of the higher symmetry of space group Pnma.", "At its size, the gap in r²SCAN+rVV10 is typically 20 to 40% too narrow, by our tests, and can be under half the real one."], "on_the_method": {"known_error": "This sort of defect wasn't checked systematically, but donors' levels deeper than 0.1 eV were 0.3 eV from measured ones on average, and anion vacancies' 0.5 eV."}}, "run_times": {"this_property": ["Our DFT code, r²SCAN single point, 2 runs (8 atoms): 8 s (48 k-points) and 13 s (192 k-points) on 4 vCPUs (AMD EPYC).", "Our DFT code, r²SCAN single point with band energies, 3 runs (8 atoms, 48 k-points): from 11 s (bands at 27 k-points) to 17 s (bands at 50 k-points) on 4 vCPUs (AMD EPYC), summing to 45 s.", "Our DFT code, HSE06 single point with band energies (8 atoms, 72 k-points, bands at 5 k-points): 94 s on 16 vCPUs (AMD EPYC).", "Our DFT code, r²SCAN single point with band energies (8 atoms, 96 k-points, bands at 4 k-points): 16 s on 4 vCPUs (Intel Xeon).", "Our DFT code, r²SCAN DFPT Γ-point phonons, permittivity and Born charges with their ground state (8 atoms, 100 k-points, 440-point k-mesh for the density and further k-points of its own for the field's response): 2.2 min on 16 vCPUs (AMD EPYC).", "pydefect, finite-size charge corrections, 21 runs: 2 to 3 s each on 4 vCPUs, summing to 54 s.", "Its runs, timed or not, include those on the perfect crystal, and the semilocal search for the defect's structures."]}}